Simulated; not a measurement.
{"formula": "TiVAl2", "space_group": "P4/mmm", "property": "magnetic ground state among collinear orders", "method": {"name": "r²SCAN", "program": "dft", "known_error": "On metals of V to Ni other than oxides and halides in our tests, it told rightly whether a magnet has a net moment or is an antiferromagnet in 82 of 96, made strong magnets' net moments 14% too large on average, and gave moments to 13 of 22 that have no magnetic order. Its competing phases and elements may have used any of our builds. Put on one zero, their energies agreed within 0.13 meV per atom in nine of ten, but about one magnetic run in fifty ended in another state."}, "notes": ["The moments are spins alone, and a site's is that within a sphere whose radius is about 0.4 of its atom's shortest bond.", "Plain r²SCAN's moments in the antiferromagnetic metals that we tested were about right where the measured ones are large, but 1 to 2 μB too high where those are about 2 μB or less. Plain r²SCAN also gives moments, small or large, to many metals that have no magnetic order."], "caution": "Some of these results are doubtful; see the notes after them.", "values": {"magnetic_order": "antiferromagnetic", "kind_of_order_is_decided_in_this_method": true, "net_moment_μB_per_formula_unit": 0.0, "site_moments_μB": {"Ti": [0.65, -0.65], "V": [1.62, -1.62]}, "list_of_orders": [{"order": "the ground state's order (spins opposed in all of the Ti–Ti pairs at 2.78 Å and all of the V–V pairs at 2.78 Å)", "energy_meV_per_magnetic_atom": -133}, {"order": "spins opposed in all of the V–V pairs at 2.78 Å (no moment on Ti)", "energy_meV_per_magnetic_atom": -52}, {"order": "spins opposed in half of the V–V pairs at 2.78 Å (no moment on Ti and 0.6 μB on V)", "energy_meV_per_magnetic_atom": -5.0}, {"order": "no moments", "energy_meV_per_magnetic_atom": 0}]}, "structure": {"cell": {"a": 2.781, "c": 7.956}, "sites": [["Ti", "1a", 0, 0, 0], ["V", "1b", 0, 0, 0.5], ["Al", "2h", 0.5, 0.5, 0.2563]], "relaxed_in": "r²SCAN", "starting_structure": "a calculated one from the Materials Project"}, "ground_state": {"method": "r²SCAN", "program": "dft", "energy_above_hull_meV_per_atom": 28}, "notes_on_the_results": {"notes": ["By their coarse meshes of k-points, the list's energies can be several meV off.", "Spins are opposed in all of the V–V pairs at 2.78 Å and in none at 3.93 Å. The spins form alternating (110) layers, 2.0 Å apart. Only some starts reach its moments, and DFT often gives such a metal moments that the real one lacks, so this one's may not be real.", "This is the lowest state found from 16 collinear starts. The list's distances and energies, per V, are from rougher runs with fewer k-points, on one structure close to the final one. With the two compared states relaxed and with the full k-points, this state lies 98 meV per V below the state without moments."]}}